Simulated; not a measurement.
{"formula": "MgSiO3", "space_group": "Pbca", "property": "band gap under pressure", "method": {"name": "r²SCAN, from cells of slightly less and more volume with the shape and atoms relaxed, at 0 K", "program": "dft", "known_error": "In our tests of r²SCAN on nine mostly stiff crystals without moments, the gap's dE/d ln V was on average 1.0 eV from the measured one and its dE/dP 7 meV per GPa, though a soft crystal's error per GPa can be many times that."}, "notes": ["The remaining notes are on the crystal's structure and ground state.", "The gap in r²SCAN is typically 20 to 30% too narrow, by our tests."], "structure": {"cell": {"a": 5.174, "b": 18.238, "c": 8.811}, "sites": [["Mg", "8c", 0.1359, 0.1241, 0.1543], ["Mg", "8c", 0.143, 0.1232, 0.5128], ["Si", "8c", 0.0497, 0.7284, 0.6582], ["Si", "8c", 0.2004, 0.0265, 0.8373], ["O", "8c", 0.0327, 0.6833, 0.1596], ["O", "8c", 0.0412, 0.6889, 0.4973], ["O", "8c", 0.1062, 0.5525, 0.6939], ["O", "8c", 0.1674, 0.1969, 0.7213], ["O", "8c", 0.1882, 0.5674, 0.9827], ["O", "8c", 0.1987, 0.5623, 0.3402]], "relaxed_in": "r²SCAN", "starting_structure": "a measured one from the Crystallography Open Database"}, "values": {"gap_slope_with_pressure_meV_per_GPa": 36.4, "gap_slope_with_log_volume_eV": -3.93, "least_direct_gap_slope_with_log_volume_eV": -3.93, "hydrostatic_bulk_modulus_GPa": 108}, "measured": ["The measured bulk modulus is 107.6 GPa, an adiabatic modulus, at room temperature, by Brillouin scattering, on a single crystal (Jackson et al., American Mineralogist, 1999).", "Crystals usually soften as they warm, so a modulus that is measured at room temperature tends to lie below the true one at 0 K.", "Measured: bulk modulus 104 GPa (enstatite, adiabatic).", "Measured: bulk modulus 107.8 GPa (enstatite, 298 K, adiabatic, Voigt-Reuss-Hill average)."], "ground_state": {"method": "r²SCAN", "program": "dft", "energy_above_hull_meV_per_atom": 0, "band_gap_eV": 5.69, "magnetic_order": "none"}, "notes_on_the_results": {"notes": ["With 2% less and more volume (steps of 0.02 in ln V), and the shape and atoms relaxed, the pressure changes by +2.40 and −1.91 GPa, which is a bulk modulus of 108 GPa. Each 1% of volume changes a by 0.36%, b by 0.23% and c by 0.41%.", "The r²SCAN gap changes by +90 meV when squeezed and by −67 meV when stretched, so dE/d ln V is −3.93 eV and dE/dP is 36.4 meV per GPa.", "The gap stays direct, so the least direct gap has nearly the same slope."]}, "run_times": {"this_property": ["r²SCAN relaxation in a fixed cell, 6 runs (80 atoms, 48 k-points): from 39 s (1 step) to 2.0 min (5 steps) on 16 vCPUs (AMD EPYC), summing to 8.1 min.", "r²SCAN single point with band energies, 3 runs (80 atoms, 12 k-points, bands at 24 k-points): 29 to 46 s each on 16 vCPUs (AMD EPYC), summing to 1.9 min.", "Together these used 2.7 vCPU-hours."]}}